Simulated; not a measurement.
{"formula": "NpCo2", "space_group": "R3m", "property": "relaxed structure and formation energy", "method": {"name": "r²SCAN", "program": "dft", "known_error": "On compounds of Pa to Cm in our tests, with or without rVV10, it missed over 50 measured formation enthalpies by 0.07 to 0.08 eV per atom and 147 volumes by 2.2% on average."}, "notes": ["A learned potential took the relaxation's first steps, and DFT finished it. No distortion of lower symmetry was looked for, except any that an order of spins or orbitals brings, so the crystal may be unstable against one.", "The values with spin–orbit coupling rest on a further run, with no atom moved and the spins started along c. All the others leave it out. With Pa to Cm we haven't tested the coupling's effect on the formation energy against measurement, and it can differ much between functionals and between programs.", "The hull is built from a list of measured and predicted phases of these elements, in the same method. Most of those were relaxed by a learned potential and then loosely by DFT, which in a few left the potential's cell as it was.", "In our tests the cohesive energies of 22 transition metals missed by 0.4 eV per atom on average, and a compound carries its elements' errors in proportion.", "In our tests the cohesive energies of Th to Cm missed by up to 1 eV per atom.", "The states at the Fermi level are averaged over about 0.1 eV.", "A label such as Np1 counts that element's sites, in the structure's order.", "r²SCAN puts the magnetic metals Cr, Fe and Co too low in energy beside many of their compounds, so one that has been made can seem unstable, most of all where that element is among its competing phases. In our tests, the formation energies of CoSb, Co₂P, Zr₂Co, HfCo₂, FeGe, FeSi and Cr₃Si lay about 0.1 to 0.2 eV per atom above measured ones, but those of Pt's alloys with Cr or Fe (CrPt₃, FePt, FePt₃ and Fe₃Pt) lay about as far below.", "A partly filled 5f shell has several states in r²SCAN, and a calculation can end in one that is up to 0.1 eV per atom above the lowest, with another gap and another ranking of the magnetic orders. In our tests, r²SCAN's volumes for metals with moments on uranium, plutonium or americium ran from 6% too small to 15% too large. An order of the 5f electrons can distort a crystal far more here than it really does: in our tests it strained a cubic one by 3.5%.", "The moments on neptunium are the spins alone, without the orbital moment, which opposes the spin and is usually as large or larger. The real moments on neptunium, and their order, may be quite different, and in many such metals they vanish.", "Neptunium has no stable isotope, so this crystal is radioactive.", "DFT can miss strong correlation in the 5f bands of neptunium, so the real states at the Fermi level may be quite different.", "r²SCAN can give a metal moments that are too large, or that the real one lacks, and can choose the wrong order."], "caution": "Some of these results are doubtful; see the notes after them.", "structure": {"cell": {"a": 4.843, "c": 13.175}, "sites": [["Np", "3a", 0, 0, 0], ["Np", "3a", 0, 0, 0.2412], ["Co", "3a", 0, 0, 0.6144], ["Co", "9b", 0.1667, 0.8333, 0.4513]], "relaxed_in": "r²SCAN", "before_relaxation": {"source": "a measured one from the Crystallography Open Database", "space_group": "Fd-3m", "origin_choice": 2, "cell": {"a": 7.043}, "sites": [["Np", "8a", 0.125, 0.125, 0.125], ["Co", "16d", 0.5, 0.5, 0.5]]}}, "values": {"formation_energy_eV_per_atom": -0.052, "energy_above_hull_meV_per_atom": 2, "cohesive_energy_eV_per_atom": 4.66, "band_gap_eV": 0.0, "states_at_fermi_level_per_eV_per_atom": 1.23, "unenhanced_sommerfeld_coefficient_mJ_per_K2_per_mol_of_atoms": 2.9, "density_g_per_cm3": 13.21, "volume_Å3_per_atom": 14.87, "magnetic_order": "antiferromagnetic", "kind_of_order_is_decided_in_this_method": true, "net_moment_μB_per_formula_unit": 0.0, "formation_energy_with_spin_orbit_eV_per_atom": -0.055, "band_gap_with_spin_orbit_eV": 0.0, "states_at_fermi_level_with_spin_orbit_per_eV_per_atom": 1.47, "dimensions_of_bonding": 3, "is_polar": true, "nearest_neighbours_Å": {"Co–Co": 2.42, "Np–Co": 2.85}, "neighbours": {"Np1": "12 Co (9 at 2.88 and 3 at 3.16 Å) and 4 Np (3 at 3.05 and 1 at 3.18 Å)", "Np2": "12 Co (3 at 2.85, 6 at 2.92 and 3 at 3.10 Å) and 4 Np (3 at 3.05 and 1 at 3.18 Å)", "Co1": "6 Co (3 at 2.56 and 3 at 2.64 Å) and 6 Np (3 at 2.85 and 3 at 2.88 Å) [icosahedron]", "Co2": "6 Co (4 at 2.42, 1 at 2.56 and 1 at 2.64 Å) and 6 Np at 2.88 to 3.16 Å [icosahedron]"}, "lowest_mixture_of_other_formulas": [{"formula": "NpCo3", "space_group": "R-3m", "share_of_atoms": 0.889, "formation_energy_eV_per_atom": -0.06, "structure_is_by_analogy": true}, {"formula": "Np", "share_of_atoms": 0.111}], "energy_above_that_mixture_meV_per_atom": 2}, "measured": ["Measured at an unlisted temperature, in space group Fd-3m: a = 7.043 Å (Aldred et al., Physical Review B 11, 530, 1975; COD 1523970). The relaxed volume is 2.1% larger. The relaxed crystal is less symmetric than the measured one: its cell's shape differs by strains of up to 7.0%, and its atoms are displaced by up to 0.08 Å.", "The measured magnetic order of its Np atoms is antiferromagnetic, down to 4 K, by magnetisation and neutron diffraction (Aldred et al., Physical Review B, 1975).", "A real order can be non-collinear, or repeat over a longer distance than any of the few arrangements that are calculated.", "Measured on NpCo2 (Fd-3m): volume 14.56 Å³/atom (diffraction)."], "notes_on_the_results": {"notes": ["The crystal's relaxation began in space group Fd-3m with 6 atoms in the primitive cell, and didn't keep that symmetry.", "The formation energy is relative to α-Np and ferromagnetic fcc Co (lower in r²SCAN than its usual form).", "No other structure of this formula was found to lie lower.", "Against the structure on which the magnetic orders were first compared, the lowest one's relaxation strains the crystal by up to 7.2% and shifts atoms by up to 0.08 Å.", "Spin–orbit coupling's change in the states at the Fermi level is so large that it may come from a sharp peak in the density of states, and is then unreliable."]}, "run_times": {"relaxation_and_ground_state": ["r²SCAN single point, 17 runs (spin-polarised): from 10 s (6 atoms, 5×5×5 k-mesh) to 4.1 min (6 atoms, 8×8×8 k-mesh, light settings) on 4 vCPUs (AMD EPYC), summing to 25 min.", "r²SCAN single point, 6 runs (spin-polarised): from 24 s (6 atoms, 8×8×8 k-mesh, light settings) to 11 min (12 atoms, 256 k-points, light settings) on 16 vCPUs (AMD EPYC), summing to 17 min.", "r²SCAN relaxation (6 atoms, 8×8×8 k-mesh, spin-polarised, 7 steps): 1.8 min on 4 vCPUs (AMD EPYC).", "r²SCAN relaxation, 4 runs (spin-polarised): from 25 s (6 atoms, 432 k-points, 2 steps) to 4.7 min (12 atoms, 256 k-points, 10 steps) on 16 vCPUs (AMD EPYC), summing to 9.0 min.", "r²SCAN single point with band energies (12 atoms, 512 k-points, bands at 150 k-points, spin-polarised): 1.7 min on 16 vCPUs (AMD EPYC).", "r²SCAN single point with density of states (12 atoms, 108 k-points, 864-point k-mesh for the density of states, spin-polarised): 33 s on 16 vCPUs (AMD EPYC).", "r²SCAN+SOC single point with density of states (12 atoms, 108 k-points, 864-point k-mesh for the density of states): 6.2 min on 16 vCPUs (AMD EPYC).", "Together these used 11 vCPU-hours."]}}